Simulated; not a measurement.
{"material": "Ni₂In₃ on diamond(111)", "family": "contacts to diamond", "design": {"semiconductor": "diamond", "face": "(111)", "contact": "Ni2In3", "termination": null}, "name": "Ni₂In₃ on diamond(111)", "semiconductor": "diamond", "semiconductor_face": "(111)", "contact": "Ni2In3", "contact_structure": "relaxed from COD 1538148", "contact_space_group": "P-3m1", "spin": "none, so any magnetic order is left out", "terminating_element": null, "segregated_element": null, "method": "Periodic cells of alternating semiconductor and contact, each with two interfaces and its own orientation of the contact, which takes the strain. The learned potential PET-MAD chose each cell's endings and arrangement. Our DFT code then relaxed all but the semiconductor's middle in r²SCAN (PAW, 480 eV). A barrier joins r²SCAN's Fermi level to the bulk's HSE06 band edges through the electrostatic potential in that middle, with spin–orbit coupling in the valence edge. It and the interface energy are means of the cell's two interfaces. The interface energy is against the bulk semiconductor and the strained contact, whose strain energy is the learned potential's, at the chemical potentials given, which are in the middle of any range that is left free, and against the pure element for any added atoms. That with no reservoir has each cell at the potentials that favour it least, of those that the two crystals allow. A relaxation has settled once its forces are under 0.12 eV/Å and the next step promises under 0.03 eV, or once they are under 0.35 eV/Å and two steps have gained under 0.03 eV.", "check_against_measurements": {"summary": "This method failed its comparison with measurements on such contacts. Against published hole barriers of 38 contacts on bare or terminated diamond, it was 0.62 eV off (root mean square), and 0.31 eV too high on average. The difference between two contacts or terminations was 0.66 eV off, which ties with the 0.67 eV of predicting none. Compounds and interface energies are unchecked. That comparison came before terminated faces were made to keep their order, and a rerun of most of those cases was no better. The calculated gap is 5.30 eV, against a measured 5.47 (as quoted by Baumann and Nemanich, Journal of Applied Physics 83, 2072, 1998). So these values are this method's, and aren't known to be a real contact's.", "properties": {}}, "notes": ["every interface is clean and at 0 K; the search lets the outer 3 to 4 Å of each crystal mix, which for a reactive metal can take up most or all of the contact, as that may be only 11 Å thick", "the search is short and can miss the lowest arrangement, and the barriers have no image lowering or band bending", "the k-mesh is shifted to leave out the zone's centre, so states at a band's very edge aren't sampled; a negative barrier means that the Fermi level lies in the band, and its size is rough", "VASP supplied the band edges' small steps from the k-mesh to the true extrema, and the spin–orbit shift"], "electron_barrier_eV": 4.06, "hole_barrier_eV": 1.24, "hse06_band_gap_eV": 5.3, "interface_energy_J_per_m2": 3.92, "interface_energy_with_no_reservoir_J_per_m2": 3.97, "values_are": "means over the cells", "cells_without_a_result": 0, "barrier_standard_error_eV": 0.14, "barrier_standard_error_is": "from these cells' scatter", "chemical_potentials_against_the_elements_eV": {"C": 0.0, "Ni": -0.28, "In": -0.19}, "cells": [{"contact_face": "(0001)", "contact_strains_percent": [-0.6, -0.6], "area_angstrom2": 32.9, "formula": "C120In16Ni12", "electron_barrier_eV": 3.79, "hole_barrier_eV": 1.5, "interface_energy_J_per_m2": 4.05, "k_mesh": [6, 4, 1], "largest_force_eV_per_angstrom": 0.17, "relaxation_settled": true, "thickest_mixed_layer_angstrom": 0.0, "contact_atoms": 28, "contact_atoms_over_3.6_angstrom_from_the_semiconductors": 20, "structure_from_the_learned_potential": {"lattice_angstrom": [[0.0, 4.361, 0.0], [-7.553, 0.0, 0.0], [1.256, -0.718, 36.031]], "species": ["In", "In", "In", "In", "Ni", "Ni", "C", "C", "C", "C", "C", "C", "C", "C", "C", "C", "C", "C", "C", "C", "C", "C", "C", "C", "C", "C", "C", "C", "C", "C", "C", "C", "C", "C", "C", "C", "C", "C", "C", "C", "C", "C", "C", "C", "C", "C", "C", "C", "C", "C", "C", "C", "C", "C", "C", "C", "C", "C", "C", "C", "C", "C", "C", "C", "C", "C", "C", "C", "C", "C", "C", "C", "C", "C", "C", "C", "C", "C", "C", "C", "C", "C", "C", "C", "C", "C", "C", "C", "C", "C", "C", "C", "C", "C", "C", "C", "C", "C", "C", "C", "C", "C", "C", "C", "C", "C", "C", "C", "C", "C", "C", "C", "C", "C", "C", "C", "C", "C", "C", "C", "C", "C", "C", "C", "C", "C", "Ni", "Ni", "In", "In", "In", "In", "Ni", "Ni", "In", "In", "Ni", "Ni", "In", "In", "In", "In", "Ni", "Ni", "In", "In", "Ni", "Ni"], "cartesian_positions_angstrom": [[-6.289, 0.731, -14.547], [-2.512, 2.911, -14.547], [-5.028, 2.913, -12.814], [-1.252, 0.732, -12.813], [-6.29, 0.732, -12.038], [-2.513, 2.912, -12.037], [-3.758, 2.201, -10.507], [-7.532, 0.015, -10.509], [-5.056, 0.01, -10.511], [-6.284, 2.158, -10.513], [-1.282, 2.185, -10.508], [-2.51, 4.338, -10.513], [0.003, 2.903, -10.116], [-3.774, 0.729, -10.112], [-5.035, 2.912, -10.054], [-1.256, 0.725, -10.051], [-6.292, 0.73, -9.997], [-2.515, 2.91, -9.996], [0.006, 2.901, -8.48], [-3.774, 0.727, -8.476], [-5.033, 2.908, -8.467], [-1.25, 0.72, -8.463], [-6.288, 0.723, -8.439], [-2.512, 2.904, -8.438], [-6.295, 3.628, -7.961], [-1.249, 3.626, -7.959], [0.006, 1.453, -7.964], [-2.514, 1.446, -7.967], [-5.03, 1.453, -7.964], [-3.772, 3.636, -7.967], [-1.257, 3.633, -6.411], [-6.295, 3.631, -6.413], [-2.518, 1.446, -6.419], [-5.033, 1.46, -6.413], [-3.778, 3.63, -6.42], [-0.004, 1.456, -6.416], [-2.521, 4.357, -5.911], [-3.771, 2.178, -5.905], [-5.031, 4.361, -5.909], [-1.263, 2.178, -5.902], [-0.0, 4.362, -5.905], [-6.298, 2.18, -5.901], [-5.031, -0.007, -4.365], [-3.773, 2.179, -4.366], [-1.259, 2.179, -4.361], [-2.519, 0.001, -4.373], [-7.556, -0.001, -4.365], [-6.295, 2.171, -4.36], [-3.775, 0.726, -3.853], [-5.035, 2.898, -3.854], [-1.261, 0.725, -3.852], [-2.516, 2.91, -3.855], [-6.292, 0.717, -3.853], [-7.552, 2.905, -3.855], [-3.777, 0.727, -2.313], [-5.036, 2.907, -2.313], [-1.259, 0.727, -2.313], [-2.518, 2.907, -2.313], [-6.294, 0.727, -2.313], [-7.553, 2.907, -2.313], [-2.518, 1.454, -1.799], [-3.777, 3.634, -1.799], [0.0, 1.454, -1.799], [-1.259, 3.634, -1.799], [-5.036, 1.454, -1.799], [-6.294, 3.634, -1.799], [-2.518, 1.454, -0.257], [-3.777, 3.634, -0.257], [0.0, 1.454, -0.257], [-1.259, 3.634, -0.257], [-5.036, 1.454, -0.257], [-6.294, 3.634, -0.257], [-1.259, 2.18, 0.257], [-2.518, 4.361, 0.257], [-6.294, 2.18, 0.257], [0.0, 4.361, 0.257], [-3.777, 2.18, 0.257], [-5.036, 4.361, 0.257], [-1.259, 2.18, 1.799], [-2.518, 4.361, 1.799], [-6.294, 2.18, 1.799], [0.0, 4.361, 1.799], [-3.777, 2.18, 1.799], [-5.036, 4.361, 1.799], [0.0, 2.907, 2.313], [-1.259, 0.727, 2.313], [-5.036, 2.907, 2.313], [-6.294, 0.727, 2.313], [-2.518, 2.907, 2.313], [-3.777, 0.727, 2.313], [0.006, 2.911, 3.852], [-1.258, 0.73, 3.857], [-5.04, 2.911, 3.852], [-6.29, 0.735, 3.855], [-2.516, 2.91, 3.857], [-3.778, 0.73, 3.854], [-2.517, 1.453, 4.367], [-5.036, 1.46, 4.371], [-7.55, 1.462, 4.362], [-1.257, 3.634, 4.362], [-6.292, 3.64, 4.366], [-3.778, 3.638, 4.362], [-2.512, 1.456, 5.914], [-5.028, 1.457, 5.918], [0.002, 1.46, 5.909], [-1.257, 3.635, 5.91], [-6.295, 3.635, 5.914], [-3.769, 3.644, 5.91], [-3.77, 2.188, 6.394], [-7.553, 4.366, 6.395], [-1.255, 2.183, 6.421], [-5.034, 0.001, 6.415], [-6.29, 2.181, 6.424], [-2.511, 4.365, 6.429], [-3.772, 2.188, 7.952], [-7.554, 4.366, 7.953], [-5.039, 0.002, 8.003], [-1.264, 2.185, 8.006], [-6.298, 2.183, 8.067], [-2.513, 4.365, 8.069], [-0.012, 2.936, 8.466], [-5.01, 2.901, 8.463], [-3.784, 0.755, 8.462], [-2.534, 2.894, 8.472], [-1.232, 0.726, 8.47], [-6.313, 0.711, 8.468], [-3.778, 2.193, 10.006], [-7.554, 0.012, 10.008], [-1.258, 2.197, 10.778], [-5.034, 0.016, 10.777], [-3.774, 2.194, 12.513], [-7.55, 0.013, 12.514], [-5.029, 0.011, 13.633], [-1.252, 2.192, 13.634], [-6.29, 2.192, 14.351], [-2.514, 0.012, 14.351], [-7.548, 0.012, 15.112], [-3.771, 2.193, 15.112], [-5.032, 0.012, 16.228], [-1.256, 2.193, 16.228], [-7.55, 0.013, 17.77], [-3.774, 2.194, 17.77], [-5.031, 0.013, 18.886], [-1.254, 2.193, 18.887], [-6.29, 2.194, 19.645], [-2.514, 0.013, 19.645], [-7.547, 0.014, 20.366], [-3.77, 2.194, 20.366]]}, "structure_relaxed_in_r2scan": {"lattice_angstrom": [[0.0, 4.361, 0.0], [-7.553, 0.0, 0.0], [1.308, -0.726, 36.102]], "species": ["In", "In", "In", "In", "Ni", "Ni", "C", "C", "C", "C", "C", "C", "C", "C", "C", "C", "C", "C", "C", "C", "C", "C", "C", "C", "C", "C", "C", "C", "C", "C", "C", "C", "C", "C", "C", "C", "C", "C", "C", "C", "C", "C", "C", "C", "C", "C", "C", "C", "C", "C", "C", "C", "C", "C", "C", "C", "C", "C", "C", "C", "C", "C", "C", "C", "C", "C", "C", "C", "C", "C", "C", "C", "C", "C", "C", "C", "C", "C", "C", "C", "C", "C", "C", "C", "C", "C", "C", "C", "C", "C", "C", "C", "C", "C", "C", "C", "C", "C", "C", "C", "C", "C", "C", "C", "C", "C", "C", "C", "C", "C", "C", "C", "C", "C", "C", "C", "C", "C", "C", "C", "C", "C", "C", "C", "C", "C", "Ni", "Ni", "In", "In", "In", "In", "Ni", "Ni", "In", "In", "Ni", "Ni", "In", "In", "In", "In", "Ni", "Ni", "In", "In", "Ni", "Ni"], "cartesian_positions_angstrom": [[-6.305, 0.731, -14.562], [-2.528, 2.911, -14.563], [-5.042, 2.908, -12.791], [-1.265, 0.728, -12.792], [-6.299, 0.725, -12.035], [-2.523, 2.905, -12.036], [-3.767, 2.192, -10.516], [-7.543, 0.013, -10.516], [-5.05, -0.002, -10.518], [-6.288, 2.165, -10.519], [-1.272, 2.18, -10.52], [-2.509, 4.343, -10.52], [0.001, 2.907, -10.121], [-3.773, 0.724, -10.122], [-5.036, 2.904, -10.054], [-1.26, 0.725, -10.052], [-6.292, 0.726, -10.014], [-2.516, 2.905, -10.016], [0.0, 2.906, -8.492], [-3.777, 0.728, -8.492], [-5.033, 2.91, -8.478], [-1.26, 0.729, -8.476], [-6.294, 0.727, -8.449], [-2.519, 2.908, -8.452], [-6.296, 3.63, -7.974], [-1.256, 3.634, -7.975], [-0.001, 1.457, -7.972], [-2.521, 1.453, -7.972], [-5.032, 1.456, -7.973], [-3.777, 3.639, -7.969], [-1.255, 3.637, -6.426], [-6.294, 3.629, -6.424], [-2.517, 1.453, -6.422], [-5.031, 1.452, -6.423], [-3.775, 3.637, -6.42], [-0.0, 1.454, -6.422], [-2.516, 4.362, -5.908], [-3.775, 2.181, -5.909], [-5.035, 4.36, -5.908], [-1.257, 2.184, -5.912], [0.004, 4.359, -5.91], [-6.293, 2.177, -5.911], [-5.037, 0.003, -4.364], [-3.777, 2.183, -4.366], [-1.259, 2.181, -4.369], [-2.516, -0.0, -4.366], [-7.554, 0.003, -4.368], [-6.296, 2.183, -4.368], [-3.775, 0.729, -3.855], [-5.037, 2.908, -3.855], [-1.259, 0.73, -3.853], [-2.517, 2.907, -3.854], [-6.297, 0.73, -3.854], [-7.554, 2.91, -3.856], [-3.777, 0.727, -2.313], [-5.036, 2.907, -2.313], [-1.259, 0.727, -2.313], [-2.518, 2.907, -2.313], [-6.294, 0.727, -2.313], [-7.553, 2.907, -2.313], [-2.518, 1.454, -1.799], [-3.777, 3.634, -1.799], [0.0, 1.454, -1.799], [-1.259, 3.634, -1.799], [-5.036, 1.454, -1.799], [-6.294, 3.634, -1.799], [-2.518, 1.454, -0.257], [-3.777, 3.634, -0.257], [0.0, 1.454, -0.257], [-1.259, 3.634, -0.257], [-5.036, 1.454, -0.257], [-6.294, 3.634, -0.257], [-1.259, 2.18, 0.257], [-2.518, 4.361, 0.257], [-6.294, 2.18, 0.257], [0.0, 4.361, 0.257], [-3.777, 2.18, 0.257], [-5.036, 4.361, 0.257], [-1.259, 2.18, 1.799], [-2.518, 4.361, 1.799], [-6.294, 2.18, 1.799], [0.0, 4.361, 1.799], [-3.777, 2.18, 1.799], [-5.036, 4.361, 1.799], [0.0, 2.907, 2.313], [-1.259, 0.727, 2.313], [-5.036, 2.907, 2.313], [-6.294, 0.727, 2.313], [-2.518, 2.907, 2.313], [-3.777, 0.727, 2.313], [-0.001, 2.903, 3.857], [-1.259, 0.727, 3.857], [-5.037, 2.903, 3.856], [-6.296, 0.721, 3.853], [-2.519, 2.909, 3.855], [-3.778, 0.725, 3.858], [-2.518, 1.453, 4.368], [-5.042, 1.45, 4.367], [-7.549, 1.451, 4.37], [-1.261, 3.633, 4.368], [-6.295, 3.628, 4.368], [-3.778, 3.633, 4.37], [-2.52, 1.451, 5.918], [-5.038, 1.451, 5.916], [0.002, 1.456, 5.92], [-1.262, 3.632, 5.918], [-6.294, 3.628, 5.917], [-3.778, 3.636, 5.92], [-3.78, 2.179, 6.397], [-7.553, 4.359, 6.395], [-1.26, 2.178, 6.422], [-5.038, -0.002, 6.422], [-6.293, 2.179, 6.437], [-2.519, 4.36, 6.436], [-3.778, 2.183, 7.96], [-7.551, 4.364, 7.958], [-5.039, 0.002, 7.996], [-1.256, 2.181, 7.997], [-6.292, 2.181, 8.066], [-2.52, 4.36, 8.066], [-0.004, 2.924, 8.458], [-5.019, 2.91, 8.464], [-3.787, 0.743, 8.459], [-2.525, 2.893, 8.461], [-1.244, 0.726, 8.461], [-6.304, 0.716, 8.464], [-3.772, 2.182, 9.98], [-7.549, 0.001, 9.979], [-1.253, 2.181, 10.734], [-5.03, 0.001, 10.734], [-3.77, 2.181, 12.506], [-7.546, 0.0, 12.506], [-5.022, -0.0, 13.613], [-1.245, 2.18, 13.612], [-6.278, 2.182, 14.349], [-2.501, 0.001, 14.348], [-7.533, 0.002, 15.134], [-3.756, 2.182, 15.134], [-5.017, 0.003, 16.235], [-1.24, 2.183, 16.235], [-7.53, 0.004, 17.809], [-3.753, 2.184, 17.809], [-5.014, 0.005, 18.911], [-1.237, 2.185, 18.911], [-6.268, 2.185, 19.695], [-2.491, 0.005, 19.695], [-7.524, 0.006, 20.431], [-3.747, 2.186, 20.431]]}}, {"contact_face": "(10-10)", "contact_strains_percent": [-0.6, -4.7], "area_angstrom2": 22.0, "formula": "C72In12Ni8", "electron_barrier_eV": 4.17, "hole_barrier_eV": 1.13, "interface_energy_J_per_m2": 3.82, "k_mesh": [6, 6, 1], "largest_force_eV_per_angstrom": 0.238, "relaxation_settled": true, "thickest_mixed_layer_angstrom": 0.0, "contact_atoms": 20, "contact_atoms_over_3.6_angstrom_from_the_semiconductors": 14, "structure_from_the_learned_potential": {"lattice_angstrom": [[0.0, 4.361, 0.0], [-5.035, 0.0, 0.0], [1.564, 0.649, 34.676]], "species": ["In", "Ni", "In", "In", "Ni", "C", "C", "C", "C", "C", "C", "C", "C", "C", "C", "C", "C", "C", "C", "C", "C", "C", "C", "C", "C", "C", "C", "C", "C", "C", "C", "C", "C", "C", "C", "C", "C", "C", "C", "C", "C", "C", "C", "C", "C", "C", "C", "C", "C", "C", "C", "C", "C", "C", "C", "C", "C", "C", "C", "C", "C", "C", "C", "C", "C", "C", "C", "C", "C", "C", "C", "C", "C", "C", "C", "C", "C", "Ni", "In", "In", "Ni", "In", "Ni", "In", "In", "In", "Ni", "Ni", "In", "In", "In", "Ni"], "cartesian_positions_angstrom": [[-1.291, 1.476, -13.015], [-3.843, 1.533, -12.694], [-4.76, 3.708, -11.443], [-2.51, 1.947, -10.495], [-0.006, 1.478, -10.077], [-2.522, 2.907, -8.475], [-1.237, 0.742, -8.468], [-0.004, 2.872, -8.473], [-3.797, 0.743, -8.462], [-3.783, 3.628, -8.063], [-1.259, 3.627, -8.065], [-2.517, 1.458, -7.98], [0.001, 1.457, -7.943], [-3.781, 3.63, -6.43], [-1.257, 3.632, -6.43], [-2.517, 1.447, -6.415], [0.003, 1.45, -6.385], [-2.52, 4.358, -5.921], [-5.036, 4.353, -5.914], [-3.771, 2.179, -5.909], [-1.261, 2.177, -5.91], [-2.517, 4.355, -4.368], [0.002, 4.355, -4.373], [-3.773, 2.183, -4.366], [-1.262, 2.18, -4.364], [-3.778, 0.724, -3.86], [0.001, 2.906, -3.854], [-1.256, 0.721, -3.86], [-2.518, 2.906, -3.851], [-3.777, 0.727, -2.313], [0.0, 2.907, -2.313], [-1.259, 0.727, -2.313], [-2.518, 2.907, -2.313], [-2.518, 1.454, -1.799], [-3.777, 3.634, -1.799], [0.0, 1.454, -1.799], [-1.259, 3.634, -1.799], [-2.518, 1.454, -0.257], [-3.777, 3.634, -0.257], [0.0, 1.454, -0.257], [-1.259, 3.634, -0.257], [-1.259, 2.18, 0.257], [-2.518, 4.361, 0.257], [-3.777, 2.18, 0.257], [0.0, 4.361, 0.257], [-1.259, 2.18, 1.799], [-2.518, 4.361, 1.799], [-3.777, 2.18, 1.799], [0.0, 4.361, 1.799], [0.0, 2.907, 2.313], [-1.259, 0.727, 2.313], [-2.518, 2.907, 2.313], [-3.777, 0.727, 2.313], [0.002, 2.908, 3.856], [-1.263, 0.733, 3.856], [-2.518, 2.907, 3.852], [-3.781, 0.73, 3.86], [-1.256, 3.634, 4.362], [-3.777, 3.633, 4.364], [-2.52, 1.46, 4.366], [-5.04, 1.457, 4.372], [-3.78, 3.637, 5.906], [-1.26, 3.637, 5.911], [-2.521, 1.46, 5.912], [-5.037, 1.459, 5.921], [-2.525, 0.006, 6.388], [-5.034, 0.007, 6.414], [-1.264, 2.181, 6.427], [-3.776, 2.183, 6.421], [-2.518, 4.365, 7.94], [-5.038, 4.355, 7.979], [-3.771, 2.193, 8.052], [-1.258, 2.192, 8.062], [-3.758, 0.717, 8.451], [-2.515, 2.948, 8.461], [-1.281, 0.716, 8.463], [-5.032, 2.908, 8.474], [-2.51, 4.345, 10.078], [-0.005, 3.874, 10.492], [-2.79, 2.112, 11.444], [-3.704, 4.287, 12.7], [-1.22, 4.344, 13.015], [-2.25, 2.152, 14.127], [-4.73, 2.138, 14.085], [-3.042, 4.324, 15.422], [-1.192, 2.143, 16.662], [-3.699, 2.143, 16.692], [-2.282, 4.324, 17.988], [-4.79, 4.321, 18.018], [-2.94, 2.142, 19.257], [-1.253, 4.328, 20.599], [-3.731, 4.316, 20.551]]}, "structure_relaxed_in_r2scan": {"lattice_angstrom": [[0.0, 4.361, 0.0], [-5.035, 0.0, 0.0], [1.512, 0.645, 34.7]], "species": ["In", "Ni", "In", "In", "Ni", "C", "C", "C", "C", "C", "C", "C", "C", "C", "C", "C", "C", "C", "C", "C", "C", "C", "C", "C", "C", "C", "C", "C", "C", "C", "C", "C", "C", "C", "C", "C", "C", "C", "C", "C", "C", "C", "C", "C", "C", "C", "C", "C", "C", "C", "C", "C", "C", "C", "C", "C", "C", "C", "C", "C", "C", "C", "C", "C", "C", "C", "C", "C", "C", "C", "C", "C", "C", "C", "C", "C", "C", "Ni", "In", "In", "Ni", "In", "Ni", "In", "In", "In", "Ni", "Ni", "In", "In", "In", "Ni"], "cartesian_positions_angstrom": [[-1.239, 1.48, -12.981], [-3.79, 1.532, -12.766], [-4.754, 3.712, -11.402], [-2.525, 1.932, -10.482], [-0.026, 1.487, -10.083], [-2.525, 2.917, -8.474], [-1.241, 0.743, -8.461], [-0.003, 2.871, -8.457], [-3.806, 0.744, -8.45], [-3.79, 3.636, -8.067], [-1.255, 3.631, -8.07], [-2.524, 1.461, -7.988], [-0.005, 1.45, -7.915], [-3.783, 3.634, -6.44], [-1.255, 3.631, -6.439], [-2.523, 1.448, -6.422], [-0.003, 1.447, -6.381], [-2.519, 4.355, -5.932], [-5.036, 4.353, -5.917], [-3.783, 2.181, -5.915], [-1.26, 2.177, -5.914], [-2.518, 4.355, -4.371], [-0.004, 4.355, -4.367], [-3.778, 2.18, -4.366], [-1.266, 2.179, -4.365], [-3.778, 0.721, -3.86], [-0.005, 2.906, -3.855], [-1.261, 0.722, -3.856], [-2.522, 2.905, -3.85], [-3.777, 0.727, -2.313], [0.0, 2.907, -2.313], [-1.259, 0.727, -2.313], [-2.518, 2.907, -2.313], [-2.518, 1.454, -1.799], [-3.777, 3.634, -1.799], [0.0, 1.454, -1.799], [-1.259, 3.634, -1.799], [-2.518, 1.454, -0.257], [-3.777, 3.634, -0.257], [0.0, 1.454, -0.257], [-1.259, 3.634, -0.257], [-1.259, 2.18, 0.257], [-2.518, 4.361, 0.257], [-3.777, 2.18, 0.257], [0.0, 4.361, 0.257], [-1.259, 2.18, 1.799], [-2.518, 4.361, 1.799], [-3.777, 2.18, 1.799], [0.0, 4.361, 1.799], [0.0, 2.907, 2.313], [-1.259, 0.727, 2.313], [-2.518, 2.907, 2.313], [-3.777, 0.727, 2.313], [0.005, 2.909, 3.853], [-1.259, 0.731, 3.855], [-2.515, 2.91, 3.855], [-3.784, 0.73, 3.859], [-1.253, 3.637, 4.364], [-3.775, 3.635, 4.366], [-2.52, 1.457, 4.364], [-5.041, 1.458, 4.374], [-3.776, 3.635, 5.911], [-1.256, 3.634, 5.914], [-2.521, 1.457, 5.919], [-5.037, 1.462, 5.929], [-2.519, -0.001, 6.382], [-5.031, 0.011, 6.417], [-1.264, 2.181, 6.441], [-3.775, 2.184, 6.432], [-2.508, 4.364, 7.918], [-5.029, 4.361, 7.983], [-3.763, 2.187, 8.059], [-1.254, 2.188, 8.07], [-3.744, 0.719, 8.444], [-2.51, 2.942, 8.456], [-1.276, 0.717, 8.464], [-5.023, 2.907, 8.475], [-2.486, 4.333, 10.082], [0.014, 3.887, 10.481], [-2.786, 2.109, 11.4], [-3.746, 4.29, 12.758], [-1.261, 4.342, 12.982], [-2.282, 2.144, 14.124], [-4.761, 2.138, 14.08], [-3.058, 4.324, 15.427], [-1.202, 2.143, 16.66], [-3.708, 2.145, 16.71], [-2.305, 4.322, 17.984], [-4.811, 4.324, 18.034], [-2.958, 2.144, 19.268], [-1.257, 4.329, 20.613], [-3.736, 4.324, 20.572]]}}, {"contact_face": "(01-11)", "contact_strains_percent": [-0.6, -3.3], "area_angstrom2": 27.4, "formula": "C100In13Ni8", "electron_barrier_eV": 4.22, "hole_barrier_eV": 1.07, "interface_energy_J_per_m2": 3.88, "k_mesh": [6, 4, 1], "largest_force_eV_per_angstrom": 0.246, "relaxation_settled": true, "thickest_mixed_layer_angstrom": 0.0, "contact_atoms": 21, "contact_atoms_over_3.6_angstrom_from_the_semiconductors": 15, "structure_from_the_learned_potential": {"lattice_angstrom": [[0.0, 4.361, 0.0], [-6.294, -2.18, 0.0], [-0.218, -0.006, 34.406]], "species": ["In", "Ni", "In", "In", "In", "Ni", "C", "C", "C", "C", "C", "C", "C", "C", "C", "C", "C", "C", "C", "C", "C", "C", "C", "C", "C", "C", "C", "C", "C", "C", "C", "C", "C", "C", "C", "C", "C", "C", "C", "C", "C", "C", "C", "C", "C", "C", "C", "C", "C", "C", "C", "C", "C", "C", "C", "C", "C", "C", "C", "C", "C", "C", "C", "C", "C", "C", "C", "C", "C", "C", "C", "C", "C", "C", "C", "C", "C", "C", "C", "C", "C", "C", "C", "C", "C", "C", "C", "C", "C", "C", "C", "C", "C", "C", "C", "C", "C", "C", "C", "C", "C", "C", "C", "C", "C", "C", "Ni", "In", "In", "In", "Ni", "In", "Ni", "In", "In", "Ni", "In", "Ni", "In", "In", "Ni"], "cartesian_positions_angstrom": [[-5.062, 0.374, -14.934], [-0.127, 0.362, -14.587], [-1.68, 2.582, -14.348], [-4.482, 2.583, -12.738], [-1.552, 0.467, -12.465], [-6.228, 0.508, -12.222], [-3.785, 2.208, -10.565], [-5.071, 0.012, -10.542], [-2.513, 0.029, -10.527], [-1.217, 2.186, -10.502], [-0.004, 4.331, -10.471], [-3.786, 0.746, -10.12], [-2.511, 2.925, -10.113], [-5.043, -1.445, -10.065], [-1.254, 0.731, -10.007], [-6.287, 0.723, -9.98], [-3.782, 0.737, -8.494], [-2.514, 2.913, -8.489], [-5.037, -1.446, -8.474], [-1.25, 0.733, -8.454], [0.006, 2.909, -8.435], [-3.775, -0.718, -7.987], [-2.52, 1.461, -7.981], [-5.03, 1.462, -7.962], [-1.257, 3.637, -7.959], [-6.289, -0.722, -7.947], [-3.771, -0.722, -6.431], [-2.52, 1.457, -6.429], [-5.034, 1.456, -6.419], [-1.26, 3.633, -6.416], [-6.291, -0.724, -6.414], [-2.517, 0.004, -5.912], [-1.261, 2.18, -5.904], [-5.029, 0.001, -5.907], [-3.776, 2.184, -5.916], [-6.293, 2.185, -5.902], [-2.518, 0.003, -4.37], [-1.263, 2.181, -4.363], [-5.031, -0.001, -4.363], [-3.776, 2.182, -4.373], [-6.294, 2.179, -4.362], [-5.032, -1.456, -3.85], [-2.522, 2.911, -3.852], [-3.774, 0.73, -3.851], [0.0, 2.906, -3.852], [-1.26, 0.727, -3.851], [-5.036, -1.454, -2.313], [-2.518, 2.907, -2.313], [-3.777, 0.727, -2.313], [0.0, 2.907, -2.313], [-1.259, 0.727, -2.313], [-3.777, -0.727, -1.799], [-1.259, 3.634, -1.799], [-2.518, 1.454, -1.799], [-5.036, 1.454, -1.799], [0.0, 1.454, -1.799], [-3.777, -0.727, -0.257], [-1.259, 3.634, -0.257], [-2.518, 1.454, -0.257], [-5.036, 1.454, -0.257], [0.0, 1.454, -0.257], [-2.518, 0.0, 0.257], [0.0, 4.361, 0.257], [-1.259, 2.18, 0.257], [-3.777, 2.18, 0.257], [-5.036, 0.0, 0.257], [-2.518, 0.0, 1.799], [0.0, 4.361, 1.799], [-1.259, 2.18, 1.799], [-3.777, 2.18, 1.799], [-5.036, 0.0, 1.799], [-1.259, 0.727, 2.313], [-5.036, -1.454, 2.313], [0.0, 2.907, 2.313], [-2.518, 2.907, 2.313], [-3.777, 0.727, 2.313], [-1.263, 0.725, 3.851], [-5.036, -1.452, 3.853], [-0.004, 2.907, 3.849], [-2.524, 2.906, 3.854], [-3.776, 0.724, 3.852], [-0.005, 1.456, 4.356], [-5.034, 1.454, 4.357], [-1.266, 3.632, 4.36], [-2.521, 1.45, 4.368], [-3.776, -0.728, 4.366], [-0.011, 1.456, 5.892], [-1.271, 3.633, 5.905], [-5.041, 1.452, 5.903], [-3.779, -0.736, 5.917], [-2.521, 1.451, 5.928], [-0.009, 0.004, 6.375], [-5.044, -0.007, 6.398], [-1.262, 2.182, 6.418], [-2.522, -0.007, 6.44], [-3.784, 2.176, 6.431], [-0.005, 0.008, 7.921], [-5.046, -0.0, 7.951], [-1.254, 2.179, 8.003], [-2.512, -0.011, 8.065], [-3.782, 2.176, 8.052], [-0.002, 2.94, 8.404], [-5.08, -1.455, 8.446], [-3.788, 0.711, 8.468], [-1.22, 0.723, 8.477], [-2.508, 2.886, 8.509], [-0.075, 0.278, 10.176], [-4.745, 0.304, 10.408], [-1.804, 2.542, 10.678], [-4.606, 2.546, 12.292], [-6.159, 0.404, 12.536], [-1.23, 0.39, 12.863], [-2.4, 2.562, 13.598], [-4.021, 0.371, 14.127], [-0.382, 2.562, 15.207], [-1.916, 0.382, 15.545], [-3.251, 2.561, 16.175], [-4.583, 0.38, 16.807], [-6.119, -1.802, 17.143], [-2.479, 0.389, 18.223], [-4.101, 2.559, 18.76]]}, "structure_relaxed_in_r2scan": {"lattice_angstrom": [[0.0, 4.361, 0.0], [-6.294, -2.18, 0.0], [-0.272, -0.174, 34.492]], "species": ["In", "Ni", "In", "In", "In", "Ni", "C", "C", "C", "C", "C", "C", "C", "C", "C", "C", "C", "C", "C", "C", "C", "C", "C", "C", "C", "C", "C", "C", "C", "C", "C", "C", "C", "C", "C", "C", "C", "C", "C", "C", "C", "C", "C", "C", "C", "C", "C", "C", "C", "C", "C", "C", "C", "C", "C", "C", "C", "C", "C", "C", "C", "C", "C", "C", "C", "C", "C", "C", "C", "C", "C", "C", "C", "C", "C", "C", "C", "C", "C", "C", "C", "C", "C", "C", "C", "C", "C", "C", "C", "C", "C", "C", "C", "C", "C", "C", "C", "C", "C", "C", "C", "C", "C", "C", "C", "C", "Ni", "In", "In", "In", "Ni", "In", "Ni", "In", "In", "Ni", "In", "Ni", "In", "In", "Ni"], "cartesian_positions_angstrom": [[-5.026, 0.46, -14.958], [-0.087, 0.457, -14.583], [-1.67, 2.652, -14.372], [-4.473, 2.642, -12.711], [-1.55, 0.497, -12.464], [-6.233, 0.549, -12.241], [-3.785, 2.202, -10.554], [-5.073, 0.006, -10.535], [-2.513, 0.02, -10.521], [-1.219, 2.183, -10.504], [-0.002, 4.32, -10.475], [-3.787, 0.738, -10.125], [-2.511, 2.916, -10.121], [-5.046, -1.452, -10.065], [-1.252, 0.727, -10.014], [-6.291, 0.72, -9.966], [-3.783, 0.725, -8.506], [-2.514, 2.906, -8.499], [-5.042, -1.452, -8.48], [-1.257, 0.729, -8.459], [0.001, 2.906, -8.434], [-3.776, -0.729, -7.992], [-2.526, 1.455, -7.987], [-5.029, 1.455, -7.966], [-1.263, 3.634, -7.96], [-6.294, -0.727, -7.95], [-3.771, -0.724, -6.431], [-2.524, 1.457, -6.43], [-5.034, 1.453, -6.421], [-1.262, 3.633, -6.418], [-6.295, -0.729, -6.415], [-2.517, 0.004, -5.913], [-1.263, 2.179, -5.909], [-5.032, -0.002, -5.914], [-3.779, 2.183, -5.914], [-6.294, 2.181, -5.905], [-2.517, 0.003, -4.368], [-1.261, 2.183, -4.368], [-5.032, 0.001, -4.371], [-3.778, 2.183, -4.369], [-6.294, 2.177, -4.365], [-5.036, -1.451, -3.854], [-2.52, 2.91, -3.855], [-3.775, 0.729, -3.855], [0.002, 2.905, -3.854], [-1.258, 0.73, -3.855], [-5.036, -1.454, -2.313], [-2.518, 2.907, -2.313], [-3.777, 0.727, -2.313], [0.0, 2.907, -2.313], [-1.259, 0.727, -2.313], [-3.777, -0.727, -1.799], [-1.259, 3.634, -1.799], [-2.518, 1.454, -1.799], [-5.036, 1.454, -1.799], [0.0, 1.454, -1.799], [-3.777, -0.727, -0.257], [-1.259, 3.634, -0.257], [-2.518, 1.454, -0.257], [-5.036, 1.454, -0.257], [0.0, 1.454, -0.257], [-2.518, 0.0, 0.257], [0.0, 4.361, 0.257], [-1.259, 2.18, 0.257], [-3.777, 2.18, 0.257], [-5.036, 0.0, 0.257], [-2.518, 0.0, 1.799], [0.0, 4.361, 1.799], [-1.259, 2.18, 1.799], [-3.777, 2.18, 1.799], [-5.036, 0.0, 1.799], [-1.259, 0.727, 2.313], [-5.036, -1.454, 2.313], [0.0, 2.907, 2.313], [-2.518, 2.907, 2.313], [-3.777, 0.727, 2.313], [-1.261, 0.73, 3.855], [-5.034, -1.452, 3.855], [-0.001, 2.912, 3.852], [-2.519, 2.907, 3.858], [-3.773, 0.724, 3.857], [-0.001, 1.46, 4.358], [-5.028, 1.454, 4.362], [-1.264, 3.636, 4.365], [-2.52, 1.453, 4.377], [-3.773, -0.729, 4.376], [0.002, 1.458, 5.892], [-1.26, 3.64, 5.91], [-5.03, 1.458, 5.904], [-3.77, -0.732, 5.932], [-2.512, 1.456, 5.939], [0.002, 0.008, 6.381], [-5.036, 0.002, 6.401], [-1.248, 2.186, 6.422], [-2.512, 0.0, 6.447], [-3.776, 2.179, 6.445], [-0.001, 0.012, 7.912], [-5.043, 0.002, 7.956], [-1.246, 2.182, 8.008], [-2.506, -0.007, 8.067], [-3.781, 2.176, 8.067], [0.003, 2.952, 8.418], [-5.073, -1.453, 8.452], [-3.781, 0.709, 8.465], [-1.22, 0.724, 8.48], [-2.506, 2.89, 8.5], [-0.06, 0.19, 10.186], [-4.746, 0.256, 10.409], [-1.823, 2.479, 10.662], [-4.62, 2.478, 12.314], [-6.196, 0.32, 12.531], [-1.258, 0.315, 12.89], [-2.442, 2.493, 13.643], [-4.039, 0.306, 14.147], [-0.4, 2.484, 15.223], [-1.927, 0.302, 15.564], [-3.275, 2.484, 16.212], [-4.623, 0.308, 16.861], [-6.152, -1.872, 17.204], [-2.511, 0.294, 18.281], [-4.11, 2.469, 18.774]]}}], "notes_on_the_results": {"notes": ["the search could add or remove atoms at the chemical potentials given, as if from a reservoir, and the interface energy includes what that gained; had the two crystals been their only source, with pure elements left over, the same cells would give 3.97 J/m², or less if those elements reacted in turn"]}, "run_times": ["structure search with the learned potential PET-MAD, 4 runs (92 to 148 atoms): 603 to 994 s each on 16 vCPUs (AMD EPYC).", "r²SCAN relaxation in our DFT code, 3 runs (92 to 148 atoms): 129 to 266 s each on 16 vCPUs (AMD EPYC, Intel Xeon).", "r²SCAN single point in our DFT code (148 atoms): 199 s on 16 vCPUs (AMD EPYC).", "r²SCAN single point in our DFT code, 2 runs (92 to 121 atoms): 64 to 66 s each on 16 vCPUs (AMD EPYC)."]}